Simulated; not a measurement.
{"formula": "Ca7H12Cl2", "space_group": "P-6", "property": "second-order optical susceptibility", "method": {"name": "r²SCAN perturbation theory to third order, for the electrons at low frequency with the ions held", "program": "The DFT code, with our own scripts for the figures over directions", "known_error": "In our tests on 17 crystals with gaps over 1.5 eV in r²SCAN, a main entry was typically 15% from the one measured with infrared light and at worst 3 times it, in NaNO₂, and small entries were far rougher."}, "notes": ["The response has local fields but no excitons, and keeps r²SCAN's own gap, which is about 4.3 eV on its k-mesh, though a mesh can miss the band edges.", "d is half of χ⁽²⁾, in Voigt's notation with x along a and z along c. Symmetry, and Kleinman's at low frequency, gives the entries that aren't listed, and all change sign in the inverted crystal.", "A powder's d is Kurtz and Perry's root mean square over orientations, which ignores phase matching. The largest d is a size, without its sign.", "Miller's ratio is the powder's d over the cube of the mean linear susceptibility.", "The remaining notes are on the crystal's structure and ground state.", "The gap in r²SCAN is typically 20 to 30% too narrow, by our tests."], "structure": {"cell": {"a": 9.296, "c": 3.664}, "sites": [["Ca", "1a", 0, 0, 0], ["Ca", "3j", 0.4112, 0.1054, 0], ["Ca", "3k", 0.1149, 0.7181, 0.5], ["H", "3j", 0.1174, 0.2752, 0], ["H", "3j", 0.4232, 0.3647, 0], ["H", "3k", 0.0476, 0.4386, 0.5], ["H", "3k", 0.2152, 0.1144, 0.5], ["Cl", "1c", "1/3", "2/3", 0], ["Cl", "1f", "2/3", "1/3", 0.5]], "relaxed_in": "r²SCAN", "starting_structure": "a calculated one from the Materials Project"}, "values": {"powder_d_pm_per_V": 0.16, "largest_d_with_pump_and_harmonic_polarised_alike_pm_per_V": 0.23, "light_polarised_for_that_d": "at θ = 90° from z and φ = −8° from x", "d_pm_per_V": {"d11": 0.21, "d22": 0.1}, "refractive_indices_for_light_polarised": {"across c": 1.99, "along c": 1.965}, "miller_ratio_pm_per_V": 0.006}, "ground_state": {"method": "r²SCAN", "program": "dft", "energy_above_hull_meV_per_atom": 0, "magnetic_order": "none"}, "run_times": {"this_property": ["r²SCAN DFPT Raman tensors and χ⁽²⁾ with their ground state (21 atoms, 20 k-points, further k-points of its own for the field's response): 29 s on 16 vCPUs (AMD EPYC)."]}}